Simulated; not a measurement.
{"formula": "Ni5Ru", "space_group": "Cmmm", "property": "magnetocrystalline anisotropy and orbital moments", "method": {"name": "r²SCAN with spin–orbit coupling, in the projected form, by second variation, summed by tetrahedra", "program": "dft", "known_error": "On 20 ferromagnetic metals in our tests, given their measured structures and orders, it had the measured easy direction for 16 and the anisotropy constant within a factor of two for 10, but another order can reverse its sign. r²SCAN has no unique form for spins that can tilt. On 60 random magnets with small cells, in the DFT code but with smearing, older PAW data and coarser k-meshes, the spin–orbit part in its multicollinear form, which we trust less, differed from the projected form's by a median of 21%, and had the other sign for 6. In the projected form, second variation came within 10% of self-consistent runs for 56 of the 58 of those that had both."}, "notes": ["The anisotropy field is 2K/M, the magnetic hardness is √(K/μ₀M²), and the bound on the energy product is for a coercivity as large as that field.", "The anisotropy is for 0 K, and includes the dipolar energy. We haven't tested the orbital moments against measurements.", "An element's sites are numbered as they come in the structure.", "The remaining notes are on the crystal's structure and ground state.", "r²SCAN can give a metal moments that are too large, or that the real one lacks, and can choose the wrong order."], "caution": "The crystal's structure or ground state is in some doubt; see the notes after the results.", "structure": {"cell": {"a": 3.574, "b": 10.601, "c": 3.564}, "sites": [["Ni", "2a", 0, 0, 0], ["Ni", "4i", 0, 0.3302, 0], ["Ni", "4j", 0, 0.1669, 0.5], ["Ru", "2c", 0.5, 0, 0.5]], "relaxed_in": "r²SCAN", "starting_structure": "a calculated one from the Alexandria database"}, "values": {"anisotropy_constant_MJ_per_m3": 1.41, "anisotropy_energy_meV_per_magnetic_atom": 0.099, "easy_axis": "a", "hard_axis": "c", "direction_is_clear_of_the_k_point_error": true, "anisotropy_field_T": 3.6, "magnetic_hardness_parameter": 1.36, "bound_on_the_energy_product_kJ_per_m3": 189, "spin_magnetisation_T": 0.97, "orbital_moments_μB": {"spins along a": {"Ni1": 0.052, "Ni2": 0.05, "Ni3": 0.062, "Ru": 0.062}, "spins along b": {"Ni1": 0.051, "Ni2": 0.05, "Ni3": 0.062, "Ru": 0.071}}}, "ground_state": {"method": "r²SCAN", "program": "dft", "energy_above_hull_meV_per_atom": 63, "magnetic_order": "ferromagnetic"}, "notes_on_the_results": {"notes": ["Spin–orbit coupling is added to the collinear state by second variation. In r²SCAN the spin moments within atomic spheres are Ni1 0.89, Ni2 0.86, Ni3 0.88, Ru 1.59 μB. The magnetic atoms are taken to be those of Ni1, Ni2, Ni3 and Ru.", "The easiest direction is a. Spins along b cost 0.099 meV per magnetic atom more, and along c, the hardest, 0.127. The barrier between the first two is K = 1.41 MJ/m³, to within about 0.05 from the k-points and how they are summed.", "In meV per magnetic atom, the energy along b less that along a is made of +0.098 from spin–orbit coupling in second variation with smearing, +0.001 from removing the smearing and +0.000 from the dipolar fields between the atoms (without a sample's shape). Half the change in each element's spin–orbit energy is Ni +0.080, Ru +0.016. That splits what two elements cause together equally between them, and would add up to the first part if second order were exact.", "Orbital moments are means over a site's atoms, projected on orthogonalised (Löwdin) atomic orbitals, in second variation, and positive where parallel to the atom's spin.", "The dipolar part is summed over the spin density of the run without spin–orbit coupling. It leaves out each atom's field on itself, taking an atom to be all the points that lie nearest to it.", "In its projected form, r²SCAN sees the spin density only along the direction that is being tested, so a tilt of the spins away from that direction has no exchange field.", "The finest k-mesh has 5,184 points. The directions' energies are summed on it by tetrahedra, which have no smearing but converge more slowly with the k-mesh. The density, the spin and orbital moments and the elements' shares have a Gaussian smearing of 0.1 eV. The PAW data and the cutoff, of 528 eV, are the defaults of the DFT code.", "The remaining notes are on the crystal's structure and ground state.", "The ground state leaves out spin–orbit coupling, which is strong on Ru, and can change or remove the moments, and with them the order and any gap."]}, "run_times": {"this_property": ["r²SCAN single point (6 atoms, 648 k-points, spin-polarised): 38 s on 4 vCPUs (Intel Xeon).", "NumPy and SciPy, dipolar sum over the spin density: 4 s on 4 vCPUs (Intel Xeon).", "r²SCAN single point with force-theorem magnetic anisotropy, continued from the converged state (6 atoms, 648 k-points, 5,184-point k-mesh for the non-self-consistent bands, spin-polarised): 6.5 min on 4 vCPUs (Intel Xeon).", "Together these used 29 vCPU-minutes."]}}